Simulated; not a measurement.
{"material": "amorphous SiO₂/largely crystalline HfO₂ with an oxide layer of 75% Dy and 25% Na", "family": "dipole layers between amorphous silica and largely crystalline hafnia", "design": {"dopant": "Na", "codopant": "Dy", "share": 75}, "added_cations_1e14_per_cm2": {"Dy": 5.44, "Na": 1.81}, "method": "Learned potentials made this structure. NEP89 quenched the two films, and PET-MAD relaxed them, and then, with every mass set to 25 u, melted the middle of the stack at 5000 K, held it at 3200 K for 4.5 ps, cooled it to 1400 K in 9 ps and then to 100 K, and relaxed it. r²SCAN in our DFT code at 500 eV (PAW, Γ point, dipole correction) then relaxed it for up to 12 steps, towards 0.12 eV/Å. Atoms tagged 0 stayed where the potentials put them, and those tagged 2 moved as one body. The undoped stacks' and crystalline oxides' values were calculated beforehand in our DFT code, with the same PAW files. A threshold shift is the vacuum step of a blank, which is the same stack with a layer of HfO₂, less this stack's. The learned potential is poor for open 4f shells, so it melted Y in place of Dy, and only the DFT relaxation tells the two apart. There Dy is trivalent, with its 4f electrons held in the core, so their levels are left out of the gap.", "check_against_measurements": "This method missed its check: for six elements, differences between mean shifts were 0.32 V off, where 0.25 was allowed and predicting no change gives 0.44. That supports a large change's direction, and not its size. The other quantities are unchecked. Measured with Dy alone, in other stacks: about −0.25 V from a 1 nm cap, of which an unknown share reached the interface (Van Elshocht et al., Journal of Vacuum Science and Technology B 27, 209, 2009). No measured shift was compared for Na.", "limits": "There is no silicon channel, gate metal or fixed charge, and the layer was put at the interface by hand. The potentials have no explicit long-range electrostatics. PET-MAD's energies favour large dipoles more than r²SCAN's do, so it probably exaggerates differences between layers. The slab's free faces can set its gap. The melt's height is fixed by an assumed volume for each oxide, which the added thickness mostly repeats.", "note": "This is one small glass. Its step scatters from glass to glass by 0.6 to 1.2 V, depending on the layer, so only the mean of many is a prediction. A state's shares are as our DFT code divides it among the atoms, and another division would give other shares.", "caution": "Some of these results are doubtful; see the notes after them.", "zero_of_the_shifts": "The blank only adds HfO₂ to HfO₂, which should shift nothing, yet its vacuum step lies 0.26 ± 0.05 V from that of the stack with no layer, for an unknown cause. So the zero of these shifts is unsure by about that much, and those from the blank were mostly more negative than the measured ones.", "threshold_shift_of_all_cells_V": {"mean": -0.84, "standard_error": 0.089, "cells": 127, "mean_from_the_stack_with_no_layer": -0.579}, "r2SCAN": {"vacuum_step_hafnia_less_silica_eV": -0.107, "slab_gap_eV": 4.091, "highest_filled_state_shares": {"O": 0.95, "Si": 0.0, "Hf": 0.03, "Na": 0.0, "Dy": 0.01}, "lowest_empty_state_shares": {"O": 0.41, "Si": 0.01, "Hf": 0.56, "Na": 0.0, "Dy": 0.02}, "threshold_shift_V": -1.437, "largest_force_left_eV_per_angstrom": 0.098, "dopants": {"Dy": {"effective_coordination_number": 5.74, "oxygen_bond_angstrom": 2.292, "share_of_its_oxygens_on_Si": 0.34, "share_of_its_oxygens_on_Hf": 0.62}, "Na": {"effective_coordination_number": 4.57, "oxygen_bond_angstrom": 2.421, "share_of_its_oxygens_on_Si": 0.73, "share_of_its_oxygens_on_Hf": 0.27}}, "Si_O_Si_bridges": 44, "oxygens_on_one_Si": 8, "O_O_bonds": 0}, "structure_from_the_learned_potentials": {"cell_angstrom": [10.5, 10.5, 29.0], "elements": "O Si Si Si O O O Si O O O O O O O Si O O Si Si O O Si O O Si O O Si O Si O Si O Si O O O Si O O O O O Si Si O O O Si O O O O Si O O Si O O O O O Si O Si O Si Si Si O O O O O Hf O Hf O O Hf Hf Hf Hf Hf O O O Hf O O O O Hf O Hf O O O O O O O O O O O O O Hf O Hf Hf O Hf Hf O O O O Hf Hf O O O Hf O O Hf O Hf Hf Hf O O O Hf O O O O Hf O O Na O O O O Dy Dy O O O Dy Dy Na O O Dy O Dy", "tags": "111010100110101011000100100011101000011111101111011010101000010100111010111121111111212121222221221212221222122122211111211122211122221122122121111111111111111111", "positions_angstrom": [[0.183, 7.014, 14.041], [6.386, 9.803, 10.369], [1.042, 7.07, 12.704], [6.634, 8.382, 7.512], [5.504, 0.549, 13.063], [3.826, 2.789, 8.827], [7.488, 0.39, 10.839], [9.465, 2.589, 8.28], [0.504, 2.255, 7.816], [8.007, 7.224, 12.956], [0.415, 7.562, 11.219], [0.215, 10.23, 7.773], [6.502, 8.618, 11.509], [9.564, 5.928, 6.092], [4.896, 10.393, 10.564], [0.152, 10.073, 6.138], [0.394, 3.064, 11.812], [7.026, 3.74, 11.323], [8.408, 1.641, 5.843], [4.251, 2.934, 7.287], [5.741, 6.997, 7.514], [3.039, 10.37, 12.612], [5.97, 5.375, 7.435], [7.142, 5.053, 6.371], [6.271, 6.175, 11.184], [5.689, 0.572, 6.105], [8.088, 7.968, 6.969], [10.138, 7.206, 8.403], [10.494, 1.766, 10.904], [1.518, 5.479, 12.388], [6.122, 4.748, 10.457], [8.391, 1.663, 7.478], [3.576, 3.229, 10.339], [6.766, 9.087, 8.954], [2.854, 0.858, 6.151], [1.548, 0.157, 5.479], [4.211, 0.313, 5.435], [1.171, 1.035, 10.018], [10.061, 6.839, 10.008], [6.092, 6.348, 14.362], [4.573, 4.438, 10.762], [8.057, 10.039, 13.417], [2.156, 3.973, 10.293], [4.683, 4.481, 6.988], [7.406, 7.272, 11.462], [2.829, 9.316, 13.878], [8.301, 6.608, 15.572], [9.373, 2.306, 9.857], [3.076, 2.492, 6.226], [7.249, 3.529, 12.934], [10.386, 5.258, 10.283], [6.43, 4.784, 8.871], [8.504, 7.189, 10.318], [9.149, 4.119, 7.883], [7.706, 6.142, 14.18], [2.651, 0.53, 7.761], [2.356, 7.951, 13.036], [9.586, 7.378, 6.869], [9.504, 0.503, 5.444], [8.792, 3.213, 5.444], [6.974, 1.133, 5.254], [3.788, 2.071, 11.437], [6.045, 9.573, 6.599], [4.316, 0.605, 11.96], [5.433, 1.809, 7.142], [8.686, 4.574, 6.389], [9.847, 0.69, 11.91], [8.232, 0.616, 12.28], [0.957, 4.478, 11.227], [1.196, 0.878, 8.395], [7.982, 2.085, 12.982], [10.424, 8.464, 5.972], [8.097, 2.145, 20.105], [0.748, 2.612, 15.367], [1.352, 2.529, 20.088], [9.356, 2.952, 16.594], [10.127, 1.285, 21.93], [3.288, 6.857, 18.597], [6.783, 9.032, 18.424], [6.669, 9.863, 15.912], [3.272, 3.067, 19.272], [10.09, 1.588, 19.536], [0.638, 4.967, 18.52], [8.239, 10.366, 17.233], [6.627, 5.064, 23.319], [2.49, 5.112, 19.392], [4.878, 9.016, 23.684], [4.743, 7.355, 20.086], [4.878, 7.648, 22.213], [3.627, 4.646, 15.145], [3.123, 3.813, 21.733], [6.627, 6.532, 21.924], [10.13, 3.813, 21.736], [10.126, 5.062, 23.322], [3.125, 1.284, 21.928], [6.613, 3.345, 18.884], [4.874, 3.766, 23.684], [1.38, 9.012, 23.685], [4.274, 1.122, 16.01], [10.126, 6.532, 21.929], [4.803, 3.782, 18.002], [1.379, 3.766, 23.696], [1.376, 0.955, 23.746], [8.377, 0.959, 23.744], [10.361, 4.829, 16.463], [8.373, 6.21, 23.743], [6.634, 3.811, 21.736], [4.878, 0.957, 23.738], [1.933, 6.121, 17.053], [4.878, 2.398, 22.212], [6.634, 9.061, 21.73], [10.095, 8.579, 19.434], [1.376, 7.647, 22.21], [1.376, 6.209, 23.743], [8.378, 7.649, 22.211], [1.838, 4.342, 15.806], [6.674, 1.114, 18.139], [4.848, 10.202, 19.808], [9.684, 8.944, 17.352], [8.35, 7.7, 20.13], [10.127, 10.309, 23.316], [2.77, 9.866, 19.776], [1.597, 7.952, 20.0], [2.093, 3.36, 17.483], [3.129, 6.533, 21.928], [6.629, 10.312, 23.315], [10.129, 9.062, 21.729], [7.014, 5.245, 19.059], [6.547, 7.132, 19.258], [0.813, 10.377, 19.602], [1.376, 2.4, 22.22], [8.379, 2.402, 22.217], [3.126, 10.309, 23.315], [8.382, 3.767, 23.694], [8.761, 10.319, 19.42], [9.76, 3.474, 18.565], [3.126, 5.061, 23.32], [6.631, 1.283, 21.925], [7.348, 3.553, 16.872], [4.879, 6.209, 23.746], [8.38, 9.016, 23.686], [6.747, 0.202, 19.973], [3.126, 9.061, 21.728], [10.051, 1.216, 17.536], [4.216, 5.5, 13.12], [5.988, 3.464, 13.928], [5.066, 2.469, 20.113], [10.231, 6.672, 18.552], [4.218, 8.904, 14.583], [5.497, 4.993, 16.208], [2.124, 1.111, 16.483], [8.206, 4.702, 13.567], [1.764, 9.977, 14.921], [3.123, 8.849, 18.063], [6.288, 8.818, 14.028], [6.191, 1.509, 14.992], [10.295, 0.616, 14.237], [5.049, 6.695, 17.618], [3.05, 1.077, 18.542], [10.283, 7.122, 16.209], [8.373, 1.339, 15.747], [4.94, 10.042, 17.414]]}, "structure_after_r2SCAN": {"cell_angstrom": [10.5, 10.5, 29.0], "elements": "O Si Si Si O O O Si O O O O O O O Si O O Si Si O O Si O O Si O O Si O Si O Si O Si O O O Si O O O O O Si Si O O O Si O O O O Si O O Si O O O O O Si O Si O Si Si Si O O O O O Hf O Hf O O Hf Hf Hf Hf Hf O O O Hf O O O O Hf O Hf O O O O O O O O O O O O O Hf O Hf Hf O Hf Hf O O O O Hf Hf O O O Hf O O Hf O Hf Hf Hf O O O Hf O O O O Hf O O Na O O O O Dy Dy O O O Dy Dy Na O O Dy O Dy", "tags": "111010100110101011000100100011101000011111101111011010101000010100111010111121111111212121222221221212221222122122211111211122211122221122122121111111111111111111", "positions_angstrom": [[0.013, 7.055, 13.844], [6.323, 9.848, 10.309], [0.953, 7.041, 12.581], [6.634, 8.382, 7.512], [5.425, 0.477, 13.001], [3.826, 2.789, 8.827], [7.42, 0.439, 10.742], [9.465, 2.589, 8.28], [0.504, 2.255, 7.816], [7.894, 7.138, 12.815], [0.363, 7.539, 11.107], [0.215, 10.23, 7.773], [6.438, 8.631, 11.402], [9.564, 5.928, 6.092], [4.825, 10.416, 10.477], [0.152, 10.073, 6.138], [0.366, 3.024, 11.8], [6.955, 3.779, 11.273], [8.408, 1.641, 5.843], [4.251, 2.934, 7.287], [5.741, 6.997, 7.514], [2.984, 10.277, 12.504], [5.97, 5.375, 7.435], [7.142, 5.053, 6.371], [6.101, 6.236, 11.051], [5.689, 0.572, 6.105], [8.088, 7.968, 6.969], [10.138, 7.206, 8.403], [10.48, 1.729, 10.892], [1.421, 5.441, 12.33], [6.025, 4.759, 10.432], [8.391, 1.663, 7.478], [3.506, 3.214, 10.328], [6.766, 9.087, 8.954], [2.854, 0.858, 6.151], [1.548, 0.157, 5.479], [4.211, 0.313, 5.435], [1.177, 1.025, 10.01], [9.982, 6.783, 9.964], [5.891, 6.311, 14.109], [4.478, 4.44, 10.734], [8.054, 9.924, 13.208], [2.077, 3.94, 10.228], [4.683, 4.481, 6.988], [7.3, 7.255, 11.333], [2.724, 9.223, 13.756], [8.048, 6.64, 15.429], [9.372, 2.297, 9.846], [3.076, 2.492, 6.226], [7.118, 3.439, 12.87], [10.292, 5.205, 10.252], [6.43, 4.784, 8.871], [8.414, 7.112, 10.212], [9.149, 4.119, 7.883], [7.504, 6.098, 14.046], [2.651, 0.53, 7.761], [2.316, 7.846, 12.9], [9.586, 7.378, 6.869], [9.504, 0.503, 5.444], [8.792, 3.213, 5.444], [6.974, 1.133, 5.254], [3.696, 2.051, 11.419], [6.045, 9.573, 6.599], [4.246, 0.579, 11.901], [5.433, 1.809, 7.142], [8.686, 4.574, 6.389], [9.82, 0.611, 11.82], [8.195, 0.601, 12.176], [0.879, 4.431, 11.176], [1.196, 0.878, 8.395], [7.983, 2.079, 12.811], [10.424, 8.464, 5.972], [7.758, 2.153, 19.693], [0.496, 2.515, 15.04], [0.929, 2.628, 19.66], [9.131, 2.842, 16.14], [9.781, 1.239, 21.501], [2.838, 6.844, 18.268], [6.492, 8.962, 18.013], [6.472, 9.808, 15.592], [2.974, 3.042, 18.913], [9.749, 1.541, 19.148], [0.314, 4.791, 18.181], [7.985, 10.289, 16.92], [6.281, 5.018, 22.89], [2.165, 5.072, 19.034], [4.532, 8.97, 23.254], [4.388, 7.285, 19.675], [4.532, 7.602, 21.784], [3.398, 4.614, 14.873], [2.776, 3.768, 21.304], [6.28, 6.486, 21.495], [9.784, 3.767, 21.307], [9.78, 5.016, 22.893], [2.779, 1.238, 21.499], [6.348, 3.282, 18.444], [4.528, 3.721, 23.254], [1.033, 8.967, 23.256], [3.939, 0.854, 15.877], [9.78, 6.486, 21.5], [4.487, 3.732, 17.64], [1.033, 3.72, 23.266], [1.03, 0.909, 23.316], [8.03, 0.913, 23.315], [10.107, 4.751, 16.102], [8.027, 6.165, 23.313], [6.288, 3.765, 21.307], [4.532, 0.911, 23.308], [1.655, 6.039, 16.684], [4.531, 2.352, 21.783], [6.288, 9.015, 21.301], [9.778, 8.52, 19.081], [1.03, 7.601, 21.781], [1.03, 6.163, 23.314], [8.031, 7.604, 21.782], [1.582, 4.274, 15.443], [6.431, 1.124, 17.674], [4.492, 10.057, 19.218], [9.448, 8.88, 17.042], [8.023, 7.616, 19.707], [9.781, 10.264, 22.887], [2.444, 9.863, 19.364], [1.295, 7.882, 19.605], [1.811, 3.315, 17.132], [2.782, 6.487, 21.499], [6.283, 10.267, 22.886], [9.783, 9.016, 21.3], [6.607, 5.26, 18.393], [6.213, 7.114, 18.871], [0.452, 10.323, 19.26], [1.03, 2.354, 21.79], [8.033, 2.356, 21.788], [2.78, 10.263, 22.886], [8.036, 3.721, 23.265], [8.385, 10.284, 19.05], [9.344, 3.378, 18.107], [2.78, 5.016, 22.891], [6.284, 1.238, 21.496], [6.978, 3.425, 16.423], [4.532, 6.164, 23.316], [8.034, 8.97, 23.257], [6.303, 0.222, 19.499], [2.78, 9.015, 21.299], [9.843, 1.134, 17.158], [3.969, 5.668, 12.932], [5.805, 3.319, 13.76], [4.805, 2.312, 19.681], [9.999, 6.55, 18.255], [4.087, 8.793, 14.518], [5.229, 5.073, 15.976], [1.818, 1.008, 16.278], [8.039, 4.619, 13.57], [1.584, 9.82, 14.729], [2.588, 8.834, 17.627], [6.19, 8.853, 13.756], [5.87, 1.58, 15.157], [10.089, 0.172, 14.11], [4.638, 6.901, 17.185], [2.593, 1.127, 18.343], [10.088, 7.051, 15.985], [8.129, 1.231, 15.422], [4.598, 9.414, 16.795]]}, "notes_on_the_results": {"known_limit": "Where our DFT code holds a lanthanide's 4f shell in the core, it uses pslibrary's PAW files with an added f projector. That projector was set by agreement with VASP, so a repeat in VASP isn't wholly independent. "}, "run_times": ["melt and quench of 2 cells with the learned potential PET-MAD, 64 runs (162 atoms): 2,286 to 7,151 s each on 4 vCPUs (AMD EPYC, Intel Xeon).", "r²SCAN relaxation in our DFT code, 127 runs (162 atoms): 120 to 1,140 s each on 16 vCPUs (AMD EPYC, Intel Xeon).", "HSE06 single point in our DFT code, 4 runs (162 atoms): 818 to 1,476 s each on 16 vCPUs (Intel Xeon)."]}